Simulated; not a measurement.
{"material": "amorphous As₉S₈₅Se₆", "family": "infrared chalcogenide glasses", "design": {"base": "S", "second": "Se", "second_percent": 6, "third": "As", "third_percent": 9, "fourth": null, "fourth_percent": 0}, "nominal_atomic_percent": {"As": 9.0, "S": 85.0, "Se": 6.0}, "method": "One cell of this glass, which learned potentials quenched from the melt and DFT then relaxed. One cell's values scatter about the glass's. The melts were cooled under a load, which was chosen to bring six trial glasses near their measured densities. So fast a quench leaves more disorder than a real glass has, and the composition may really crystallise or unmix. VASP then calculated the cells in r²SCAN+rVV10 at one k-point, without spin. A cell counts as relaxed if no force is over 0.15 eV/Å. A learned potential proposes how the ions follow a strain or a field, and directions in which it slides are pinned. That can leave one cell's modulus a fifth too high. The moduli are Voigt's averages, an upper bound. Neighbours are counted within 0.4 Å of the sum of their covalent radii but not across four-membered rings, and their means are over the atoms. The mean bond length averages each kind of bond's median. The formation energy is from the elements' crystals and molecules, whose runs had their own cutoff and k-meshes, with no correction. The electrons' responses are plain r²SCAN's. The spectrum is of independent electrons on a finer mesh, with the empty bands raised by HSE06's shift. Tauc's line is fitted where α is 100,000 to 400,000 per cm. The index is at 1550 nm, from that spectrum alone. The index leaves out the defects' absorption, below the Tauc gap or under 0.25 eV in r²SCAN. A nearly gapless cell's index can be a fifth from the others'.", "check_against_measurements": {"summary": "Against measurements on chalcogenide films and glasses, this method's mean error, and its root-mean-square error in a change, were: density 3% low and 4% (32 cases, and 1 with no value); Young's modulus 14% low and 20% (32 cases); index 7% high and 11% (18 cases); dielectric constant κ 4% high and 24% (8 cases, and 2 with no value); Tauc gap 22% low and 29% (27 cases). Over amorphous materials of all sorts, they were 1% high and 2% for 50 bond lengths, and 1% high and 13% for 53 coordination numbers. Between like materials the Tauc gap did no better than predicting no change. There were too few cases to judge dielectric constant κ. No formation energy or thermal conductivity was compared.", "properties": {"density": {"bar": "met", "least_change_taken_as_resolved": "10%"}, "Young's modulus": {"bar": "missed, with an error in a change of 20%, against a bar of 13% and 44% for predicting no change", "least_change_taken_as_resolved": "22%"}, "refractive index": {"bar": "missed, with an error in a change of 11%, against a bar of 3.5% and 22% for predicting no change", "least_change_taken_as_resolved": "13%"}, "mean bond length": {"bar": "missed, with an error in a change of 2.7% among films, against a bar of 2% and 22% for predicting no change", "least_change_taken_as_resolved": "4%"}, "mean coordination number": {"bar": "missed, with an error in a change of 13% (15% among films), against a bar of 10% and 69% for predicting no change", "least_change_taken_as_resolved": "17%"}}, "failed": {"Tauc gap, between like materials": "an error in a change of 29%, against a bar of 9% and 24% for predicting no change"}}, "atoms_in_the_cell": {"As": 8, "S": 83, "Se": 6}, "density_g_per_cm3": 2.376, "youngs_modulus_gpa": 9.469, "mean_coordination": 2.082, "mean_bond_length_angstrom": 2.134, "formation_energy_ev_per_atom": 0.07, "bulk_modulus_gpa": 9.34, "shear_modulus_gpa": 3.557, "failures": [], "structure_from_the_learned_potential": {"cubic_cell_side_angstrom": 13.704, "positions_angstrom": {"As": [[10.22, 10.528, 12.606], [0.125, 12.859, 13.141], [5.029, 7.933, 3.373], [12.959, 10.85, 9.482], [1.431, 7.559, 3.9], [7.254, 8.755, 12.001], [6.696, 0.166, 1.356], [1.668, 8.32, 9.188]], "S": [[3.262, 0.493, 0.071], [0.481, 11.796, 6.369], [4.2, 8.563, 11.35], [9.765, 1.47, 3.697], [8.294, 0.91, 12.097], [4.856, 10.769, 5.215], [12.612, 12.182, 7.675], [8.474, 9.606, 13.682], [7.92, 2.882, 5.997], [10.283, 0.431, 11.841], [7.5, 8.074, 5.327], [0.835, 4.577, 2.318], [3.305, 2.356, 0.938], [6.643, 11.875, 8.816], [4.166, 10.455, 7.139], [5.247, 2.106, 11.06], [10.582, 0.587, 5.372], [3.139, 7.805, 12.94], [11.558, 8.722, 12.018], [6.746, 4.448, 2.102], [0.243, 3.487, 7.363], [2.205, 1.048, 4.749], [10.906, 4.598, 1.01], [5.388, 10.079, 12.082], [10.43, 6.97, 4.532], [8.401, 3.094, 9.657], [7.904, 4.802, 10.671], [6.022, 3.341, 5.435], [12.336, 0.563, 0.837], [5.402, 0.148, 4.914], [4.338, 3.462, 9.618], [8.27, 11.737, 10.218], [8.69, 6.379, 5.407], [9.739, 7.325, 2.568], [11.552, 6.263, 8.097], [3.58, 0.281, 5.999], [13.335, 6.033, 10.707], [8.394, 9.73, 10.191], [13.181, 10.866, 0.453], [1.831, 11.422, 11.839], [2.486, 3.119, 4.861], [9.235, 4.454, 13.513], [11.119, 6.629, 1.283], [6.368, 10.98, 2.439], [7.753, 9.086, 7.076], [0.913, 3.052, 12.508], [7.221, 13.11, 12.976], [4.456, 8.485, 7.567], [1.795, 13.075, 1.0], [5.83, 7.375, 1.176], [1.119, 8.242, 12.579], [6.171, 0.09, 8.64], [9.616, 9.997, 6.901], [5.359, 5.435, 0.922], [13.254, 11.604, 4.583], [0.381, 5.884, 5.121], [11.498, 1.607, 13.049], [13.602, 1.551, 7.91], [7.848, 3.313, 0.8], [2.735, 3.631, 13.077], [12.375, 9.713, 4.58], [13.056, 4.837, 3.685], [5.063, 12.275, 1.448], [3.962, 6.249, 4.052], [9.384, 11.31, 5.373], [1.271, 6.54, 1.846], [4.684, 5.342, 10.166], [2.657, 7.584, 7.245], [7.844, 12.429, 2.718], [4.683, 0.433, 10.123], [5.566, 1.924, 3.993], [9.072, 13.202, 6.211], [1.295, 6.076, 9.55], [10.131, 7.352, 9.026], [1.315, 11.794, 9.927], [13.179, 8.613, 3.093], [10.408, 3.18, 9.286], [0.291, 6.341, 12.627], [9.17, 3.318, 4.414], [11.212, 10.988, 0.925], [3.154, 10.949, 4.076], [13.127, 1.493, 9.9], [13.37, 8.918, 8.363]], "Se": [[1.295, 1.309, 11.064], [3.372, 9.547, 2.334], [2.435, 3.546, 6.992], [10.249, 7.12, 11.296], [6.665, 5.993, 9.295], [10.697, 4.314, 7.414]]}}, "structure_relaxed_by_dft": {"cubic_cell_side_angstrom": 13.768, "positions_angstrom": {"As": [[10.19, 10.679, 12.764], [0.249, 12.944, 13.286], [5.127, 7.854, 3.423], [13.731, 10.253, 9.683], [1.285, 7.629, 3.998], [7.146, 8.935, 12.219], [6.843, 0.091, 1.474], [2.232, 7.392, 9.186]], "S": [[3.328, 0.564, 0.212], [0.604, 11.598, 6.521], [4.165, 8.992, 11.324], [9.777, 1.612, 3.781], [8.229, 0.978, 12.117], [4.763, 10.692, 5.437], [12.959, 11.642, 8.062], [8.505, 9.693, 0.098], [7.849, 3.12, 5.961], [10.182, 0.505, 11.721], [7.604, 8.668, 5.284], [0.864, 4.649, 2.432], [3.198, 2.539, 0.773], [6.379, 11.985, 8.846], [4.155, 9.894, 7.219], [5.398, 2.402, 10.913], [10.67, 0.831, 5.461], [3.209, 7.883, 12.772], [11.616, 8.899, 12.35], [6.634, 4.417, 1.969], [13.536, 3.004, 7.246], [2.231, 0.849, 4.838], [10.838, 4.49, 1.074], [5.355, 10.352, 12.31], [10.301, 7.089, 4.311], [8.529, 3.295, 9.572], [8.147, 5.008, 10.639], [5.916, 3.334, 5.328], [12.358, 0.671, 0.532], [5.418, 0.028, 5.06], [4.431, 3.779, 9.557], [8.055, 11.844, 10.192], [8.432, 6.785, 5.04], [9.846, 7.451, 2.281], [11.6, 6.628, 8.209], [3.599, 0.148, 6.131], [13.371, 6.173, 10.77], [8.239, 9.858, 10.34], [13.191, 11.003, 0.534], [2.037, 11.609, 12.121], [2.36, 2.926, 5.005], [9.231, 4.406, 13.536], [11.232, 6.506, 1.177], [6.386, 10.98, 2.577], [7.987, 9.303, 7.164], [0.696, 3.062, 12.478], [7.307, 13.194, 13.072], [4.742, 7.928, 7.343], [1.807, 13.322, 1.151], [5.938, 7.446, 1.174], [1.163, 8.382, 12.695], [6.005, 0.139, 8.632], [9.854, 10.278, 7.043], [5.342, 5.562, 0.816], [13.22, 11.64, 4.857], [0.263, 5.964, 5.166], [11.479, 1.698, 12.836], [13.417, 1.092, 7.978], [7.752, 3.314, 0.663], [2.613, 3.553, 12.818], [12.366, 9.765, 4.626], [13.055, 4.901, 3.685], [5.187, 12.263, 1.497], [4.124, 6.114, 3.955], [9.566, 11.598, 5.552], [1.278, 6.59, 1.929], [4.877, 5.575, 10.31], [3.087, 6.736, 7.176], [7.959, 12.391, 2.779], [4.665, 0.689, 10.236], [5.533, 1.766, 4.04], [9.216, 13.499, 6.379], [1.129, 5.435, 9.635], [10.335, 7.821, 9.27], [1.771, 11.699, 10.149], [13.238, 8.744, 3.101], [10.455, 3.442, 8.914], [0.311, 6.514, 12.664], [9.133, 3.483, 4.404], [11.245, 11.232, 1.002], [3.131, 10.866, 4.197], [12.872, 1.233, 9.927], [0.64, 8.684, 8.209]], "Se": [[0.953, 1.213, 11.185], [3.607, 9.678, 2.368], [1.952, 3.327, 7.108], [10.349, 7.34, 11.486], [6.816, 6.233, 9.374], [10.429, 4.988, 7.314]]}}, "run_times": ["melt and quench on a learned NEP in LAMMPS, and an anneal on PET-MAD-S 1.6, 6 runs (97 to 104 atoms): 1,179 to 1,331 s each on 4 vCPUs (AMD EPYC).", "r²SCAN+rVV10 relaxation in VASP, 6 runs (97 to 104 atoms): 332 to 5,881 s each on 16 vCPUs (AMD EPYC, Intel Xeon).", "r²SCAN response to a field in VASP, 2 runs (97 to 104 atoms): 1,241 to 2,090 s each on 16 vCPUs (AMD EPYC).", "r²SCAN+rVV10 force constants in VASP, 2 runs (97 to 104 atoms): 377 to 627 s each on 16 vCPUs (AMD EPYC, Intel Xeon).", "r²SCAN+rVV10 elastic constants in VASP, 5 runs (97 to 104 atoms): 644 to 7,009 s each on 16 vCPUs (AMD EPYC).", "HSE06 levels in VASP, 4 runs (97 to 104 atoms): 136 to 2,085 s each on 16 vCPUs (AMD EPYC).", "r²SCAN optical spectrum in VASP, 4 runs (97 to 104 atoms): 467 to 1,344 s each on 16 vCPUs (AMD EPYC, Intel Xeon).", "r²SCAN response to a field in VASP, with no result, 2 runs: 79 to 242 s each on 16 vCPUs (AMD EPYC, Intel Xeon).", "r²SCAN+rVV10 elastic constants in VASP, with no result: 263 s on 16 vCPUs (AMD EPYC)."]}